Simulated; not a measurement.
{"what": "The least recoil energy that knocks Br off a surface, as in sputtering and in the ion step of plasma atomic layer etching", "surface": "Si(100)-(2×1), with one H on each dimer atom, then modified (H replaced by Br: 6 in the cell, or 5.1 per nm²)", "kick": "It's given to the Br atom, along the outward normal.", "series": "Other records change the material, its ending, the modifier, its coverage, the kicked atoms or the angle.", "method": "Born–Oppenheimer molecular dynamics in plane-wave PAW DFT, with r²SCAN in VASP, a cutoff of 400 eV and no dipole correction. It has a shifted 2×2 mesh, Gaussian smearing of 0.08 eV, whose free energy it follows, and the PAW files Br, H and Si.", "search": "The kicked atoms are given one common velocity, and the rest start still, at 0 K. Velocity Verlet moves them on VASP's forces, with no thermostat and a time step that keeps each move under about 0.1 Å. As bonds stretch, the electrons are solved again from spin-polarised starts, and a lower state is taken. A trial near the threshold then goes back to about where that state became the lower. The energy that it still gains is added to the outward motion of the kicked atoms and their ligands. A trial ends once the leading atom has turned back, or has come clear, with whatever it carries, by 2.5 Å more than the covalent radii's sum and at least 4 Å, or by 0.8 Å less once it's over the whole slab and pulled by under 0.2 eV/Å. One that does neither in 1.6 ps or 700 steps, or that nears the slab's next image, counts as not leaving. One that is clear counts as leaving if it has energy to spare. That is its kinetic energy along the normal, less the binding that remains and the numerical drift of the total energy, of which a hot molecule, or one with atoms that weren't kicked, is charged only its rise's share. The binding comes from the slab and the fragment calculated apart, each neutral and as it stands. Kicks are tried until one that takes it off and one that doesn't lie within 6%. That assumes that a stronger kick never does less, which can fail where the atom runs into others or can take them with it. Where that seemed likely, a weaker kick was tried too.", "limits": "This is one site and one direction, and counts only the first flight. What leaves is taken to be neutral, and the electrons stay in their lowest state that was found. Their total spin is free to change, which a real flight may be too quick for, and would then cost more. There are no vibrations, which would spread the threshold, and no spin–orbit coupling, which would lower it for a heavy open-shell atom. It isn't the ion energy at which sputtering begins, since an ion passes on only part of its energy, and that has to be turned outwards.", "check_against_measurements": "Three thresholds in r²SCAN were checked against electron-beam damage. A threshold's largest part is the energy to free an atom, which was checked by 24 elements' cohesive energies, without zero-point or spin–orbit terms. In r²SCAN those are a mean of 0.36 eV (6%) off, and the differences between elements 0.51 eV (25%), of which 94% have the right sign. The three thresholds meet the marks that were set beforehand, but those differences miss theirs, of 20%, so a comparison between elemental solids is rough. Its bonds to other elements weren't checked.", "slab": "Br₆H₁₈Si₅₆, over 118 Å². The slab was cut from the bulk crystal, with 7 atomic layers and an H-capped back. The lowest 2 layers and their H are held. Of the surface before its modification: This is the flat monohydride, whereas a wafer that was last cleaned in HF is rougher and richer in H. The modified layer is the lowest, in r²SCAN+rVV10 in our DFT code, of those that learned potentials proposed after 5,943 trial structures. A plasma leaves a layer that is less ordered, and often thicker. Its lattice is r²SCAN+rVV10's, from our DFT code. Its free atoms were relaxed in r²SCAN in VASP, to a largest force of 0.03 eV/Å.", "threshold_in_r²SCAN": {"eV": 4.81, "between_eV": [4.653, 4.909], "found": "where the spare energy vanishes, by interpolation", "the_Br_leaves_just_above_it_as": "Br", "ratio_to_the_frozen_removal_energy": 1.34}, "the_kicked_atoms": {"about": "In r²SCAN, before the kick. Bonds are judged by distance, up to 1.25 times the covalent radii's sum, but none is counted between a compound's cations, and only one for an H on a non-metal. Bader's charges scatter by about 0.1 e between like atoms, and divide a bond between the host's own atoms unreliably.", "kicked_mass_Da": 79.9, "depth_of_the_Br_under_the_highest_atom_Å": 0.0, "bonds_to_the_rest_Å": {"Br–Si": [2.23]}, "Bader_charges_e": {"the_kicked_Br": -0.66, "mean_of_the_atoms_that_hold_it": {"Si": 0.56}}, "the_slab's_gap_on_these_k_points_eV": 1.59}, "frozen_removal_energy": {"about": "The energy to take the kicked atoms far away with every atom frozen, theirs and the slab's, as single points on the r²SCAN structure. The slab and the free atoms are each neutral, and each the lowest that a few starting spins led to. The other methods start from r²SCAN's electronic states, and only rVV10 has long-range dispersion. Nothing relaxes, so it's more than a desorption energy.", "eV": {"r²SCAN": 3.59, "r²SCAN+rVV10": 3.73, "PBEsol": 3.79, "RPBE": 3.19, "HSE06": 3.52}, "the_methods": "agree that it costs energy", "spread_eV": 0.6, "spread_%_of_r²SCAN's": 16.8, "moments_in_r²SCAN_μB": {"free Br": 1, "the slab that is left": 1.0}}, "trials_in_r²SCAN": [{"kick_eV": 4.653, "outcome": "Br comes clear, but would fall back", "after_fs": 172, "steps_calculated": 79, "highest_rise_Å": 2.83, "kinetic_energy_along_the_normal_eV": 0.24, "binding_that_remains_eV": 0.42, "spare_eV": -0.22, "gained_by_changes_of_spin_state_eV": 0.02, "drift_of_the_total_energy_%_of_the_kick": 0.9}, {"kick_eV": 4.909, "outcome": "Br leaves", "after_fs": 150, "steps_calculated": 69, "highest_rise_Å": 2.91, "kinetic_energy_along_the_normal_eV": 0.54, "binding_that_remains_eV": 0.34, "spare_eV": 0.15, "gained_by_changes_of_spin_state_eV": 0.02, "drift_of_the_total_energy_%_of_the_kick": 0.9}, {"kick_eV": 5.32, "outcome": "Br leaves", "after_fs": 128, "steps_calculated": 59, "highest_rise_Å": 2.94, "kinetic_energy_along_the_normal_eV": 1.03, "binding_that_remains_eV": 0.27, "spare_eV": 0.72, "gained_by_changes_of_spin_state_eV": 0.03, "drift_of_the_total_energy_%_of_the_kick": 0.7}], "the_slowest_flight_that_left": {"about": "In r²SCAN, after the kick of 4.909 eV. The rise, the kinetic energy and the pull are along the normal, for the centre of mass of the kicked atoms with any ligands that hung on them, less any that have broken away. Their moment is that within the PAW spheres, which hold only part of it.", "columns": ["fs", "rise_Å", "kinetic_energy_eV", "the_cell's_potential_energy_eV", "pull_back_eV_per_Å", "moment_μB"], "rows": [[16.19, 0.54, 4.03, 0.8, 2.32, 0.0], [33.79, 1.04, 2.87, 1.76, 2.23, 0.0], [53.59, 1.51, 1.88, 2.71, 1.96, 0.0], [79.99, 2.0, 1.05, 3.57, 1.42, 0.0], [117.39, 2.52, 0.65, 3.83, 0.4, 0.46]], "hardest_pull_eV_per_Å": 2.33, "at_a_rise_of_Å": 0.74, "as_Br_comes_clear": {"angle_from_the_normal_deg": 18, "kinetic_energy_of_its_sideways_motion_eV": 0.05, "kinetic_energy_of_the_slab_eV": 0.6, "largest_move_of_an_atom_of_the_slab_Å": 0.33}}, "least_energy_of_a_particle_that_could_give_the_kick": {"about": "By the kinematics of one elastic head-on collision, from the r²SCAN threshold. They hold only for one direct hit from behind the atom, as by an electron that has crossed a thin foil, and aren't thresholds for a plasma's ions.", "an_ion_eV": {"He": 26.4, "Ne": 7.46, "Ar": 5.41, "Kr": 4.81, "Xe": 5.11}, "an_electron_keV": 152.0}, "tests_of_the_method": {"The frozen removal energy in r²SCAN on a Γ-centred 3×3 mesh": {"eV": 3.59, "difference_eV": 0.0, "difference_%": 0.0}}, "structure": {"about": "In Å, with atoms counted from 0.", "cell": [[10.872, 0.0, 0.0], [0.0, 10.872, 0.0], [0.0, 0.0, 25.0]], "symbols": ["Si", "Si", "Si", "Si", "Si", "Si", "Si", "Si", "Si", "Si", "Si", "Si", "Si", "Si", "Si", "Si", "H", "H", "H", "H", "H", "H", "H", "H", "H", "H", "H", "H", "H", "H", "H", "H", "Si", "Si", "Si", "Si", "Si", "Si", "Si", "Si", "Si", "Si", "Si", "Si", "Si", "Si", "Si", "Si", "Si", "Si", "Si", "Si", "Si", "Si", "Si", "Si", "Si", "Si", "Si", "Si", "Si", "Si", "Si", "Si", "Si", "Si", "Si", "Si", "Si", "Si", "Si", "Si", "H", "Br", "Br", "Br", "H", "Br", "Br", "Br"], "positions": [[5.436, 5.436, 2.928], [8.154, 8.154, 2.928], [5.436, 0.0, 2.928], [8.154, 2.718, 2.928], [0.0, 5.436, 2.928], [2.718, 8.154, 2.928], [0.0, 0.0, 2.928], [2.718, 2.718, 2.928], [9.513, 6.795, 4.287], [1.359, 9.513, 4.287], [9.513, 1.359, 4.287], [1.359, 4.077, 4.287], [4.077, 6.795, 4.287], [6.795, 9.513, 4.287], [4.077, 1.359, 4.287], [6.795, 4.077, 4.287], [4.63, 4.63, 2.006], [6.242, 6.242, 2.006], [7.348, 7.348, 2.006], [8.959, 8.959, 2.006], [4.632, 10.068, 2.0], [6.239, 0.804, 2.0], [7.35, 1.914, 2.0], [8.957, 3.522, 2.0], [0.804, 6.239, 2.0], [10.068, 4.632, 2.0], [3.522, 8.957, 2.0], [1.914, 7.35, 2.0], [0.806, 0.806, 2.006], [10.066, 10.066, 2.006], [1.912, 1.912, 2.006], [3.524, 3.524, 2.006], [8.176, 5.412, 5.644], [0.025, 8.129, 5.639], [8.129, 0.025, 5.639], [10.85, 2.742, 5.644], [2.699, 5.455, 5.645], [5.412, 8.176, 5.643], [2.742, 10.85, 5.644], [5.455, 2.699, 5.645], [1.362, 6.792, 7.077], [4.077, 9.513, 7.084], [1.36, 1.361, 6.918], [4.077, 4.077, 6.934], [6.794, 6.794, 6.918], [9.513, 9.513, 6.905], [6.792, 1.362, 7.077], [9.513, 4.077, 7.084], [0.0, 5.442, 8.479], [2.712, 8.154, 8.478], [-0.002, -0.002, 8.223], [2.713, 2.714, 8.253], [5.44, 5.441, 8.253], [8.155, 8.156, 8.222], [5.441, 0.0, 8.479], [8.154, 2.713, 8.478], [4.144, 6.734, 9.735], [6.887, 9.452, 9.711], [4.01, 1.42, 9.734], [6.733, 4.144, 9.734], [9.451, 6.887, 9.71], [1.267, 9.574, 9.711], [9.574, 1.267, 9.712], [1.42, 4.011, 9.735], [3.219, 4.935, 10.942], [5.957, 7.664, 10.919], [2.197, 0.489, 10.918], [4.935, 3.219, 10.942], [7.665, 5.957, 10.918], [10.364, 8.661, 10.964], [8.661, 10.364, 10.965], [0.49, 2.197, 10.919], [10.759, 8.265, 12.342], [2.636, 5.519, 13.014], [-0.11, 2.624, 13.023], [5.521, 2.632, 13.012], [8.267, 10.759, 12.343], [8.268, 5.527, 13.021], [2.627, 10.758, 13.021], [5.53, 8.265, 13.023]], "held_atoms": [0, 1, 2, 3, 4, 5, 6, 7, 8, 9, 10, 11, 12, 13, 14, 15, 16, 17, 18, 19, 20, 21, 22, 23, 24, 25, 26, 27, 28, 29, 30, 31], "kicked_atoms": [74], "direction_of_the_kick": [0, 0, 1], "moves_of_over_0.2_Å_by_the_end_of_the_trial_at_4.909_eV": {"Si 50": [-0.05, 0.13, 0.22], "Si 62": [-0.1, 0.03, 0.25], "Si 66": [0.06, -0.05, 0.29], "Br 74": [0.33, -0.26, 2.91], "H 76": [-0.09, -0.11, 0.15], "Br 78": [0.12, -0.15, 0.27]}}, "run_times": ["r²SCAN relaxation in VASP (80 atoms): 336 s on 32 vCPUs (AMD EPYC).", "single point in VASP (r²SCAN), 7 runs (79 to 80 atoms): 59 to 525 s each on 32 vCPUs (AMD EPYC, Intel Xeon).", "single points of a free atom or molecule in VASP, in several spin states (r²SCAN) (1 atoms): 54 s on 16 vCPUs (AMD EPYC).", "a leg of a r²SCAN trajectory in VASP, 4 runs (80 atoms): 1,505 to 4,867 s each on 32 vCPUs (AMD EPYC).", "single points in VASP (r²SCAN, r²SCAN+rVV10, PBEsol, RPBE), 2 runs (79 to 80 atoms): 134 to 272 s each on 32 vCPUs (Intel Xeon).", "single points of a free atom or molecule in VASP, in several spin states (r²SCAN, r²SCAN+rVV10, PBEsol, RPBE) (1 atoms): 83 s on 16 vCPUs (AMD EPYC).", "r²SCAN single point in VASP, with Bader's charges by critic2 (80 atoms): 93 s on 32 vCPUs (AMD EPYC).", "single points in VASP (r²SCAN, HSE06), 2 runs (79 to 80 atoms): 1,183 to 1,334 s each on 32 vCPUs (Intel Xeon).", "single points of a free atom or molecule in VASP, in several spin states (r²SCAN, HSE06) (1 atoms): 62 s on 16 vCPUs (Intel Xeon)."]}